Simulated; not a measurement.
{"formula": "Y8PtSe4S3", "space_group": "R-3m", "property": "electric field gradients and quadrupole couplings", "method": {"name": "r²SCAN", "program": "dft", "known_error": "In our tests on 74 crystals, 83 quadrupole couplings of various elements lay typically 10% from the measured ones, and within 25% four times in five, though small ones can be far off."}, "notes": ["The gradients are for atoms at rest. Vzz is the tensor's principal value of largest size. A coupling is the size of eQVzz/h, for the isotope's tabulated quadrupole moment Q (Stone, IAEA, INDC(NDS)-0833, 2021). A site's number counts its element's sites in the structure's order.", "Spin–orbit coupling is left out, which can move the gradients at and beside Pt. In our tests it moved some heavy elements' by next to nothing, and Bi's in Bi₂Se₃ by over half."], "caution": "Some of these results are doubtful; see the notes after them.", "structure": {"cell": {"a": 8.04, "c": 19.93}, "sites": [["Y", "6c", 0, 0, 0.2567], ["Y", "18h", 0.164, 0.836, 0.0771], ["Pt", "3a", 0, 0, 0], ["Se", "3b", 0, 0, 0.5], ["Se", "9d", 0.5, 0, 0.5], ["S", "9e", 0.5, 0, 0]], "relaxed_in": "r²SCAN", "starting_structure": "a calculated one from the Alexandria database"}, "values": {"sites": {"Y1": {"Vzz_1e21_V_per_m2": -0.14, "asymmetry": 0.0}, "Y2": {"Vzz_1e21_V_per_m2": -4.51, "asymmetry": 0.08}, "Pt": {"Vzz_1e21_V_per_m2": null}, "Se1": {"Vzz_1e21_V_per_m2": 2.3, "asymmetry": 0.0}, "Se2": {"Vzz_1e21_V_per_m2": 3.64, "asymmetry": 0.98}, "S": {"Vzz_1e21_V_per_m2": -1.76, "asymmetry": 0.56, "Vzz_axis": "at right angles to c", "isotope": "33S", "quadrupole_coupling_size_MHz": 2.95, "highest_NQR_line_MHz": 1.55}}}, "ground_state": {"method": "r²SCAN", "program": "dft", "energy_above_hull_meV_per_atom": 7, "magnetic_order": "none"}, "notes_on_the_results": {"notes": ["In 10²¹ V/m², Vzz comes out as +2.59 (asymmetry 0.00) at Pt. That isn't given as a value, since it's what is left of large parts that cancel, on which our codes have disagreed.", "By Löwdin's projections, S's p orbital along the axis of Vzz holds 1.59 electrons, and the two across it 1.58 each on average. These counts move charge from anions to cations, so they compare only between sites with like neighbours, and to about 0.03 electron. In our tests an imbalance of under 0.2 electron followed the gradient poorly.", "At Y1, Y2, Se1 and Se2, a coarser mesh of k-points may change the gradient by up to a quarter, or by 0.04 × 10²¹ V/m² where it is small.", "Where the asymmetry is near 1, Vzz's sign and axis say little."]}, "run_times": {"this_property": ["r²SCAN single point with electric field gradients (16 atoms, 8×8×8 k-mesh): 16 s on 16 vCPUs (AMD EPYC).", "r²SCAN single point with electric field gradients (16 atoms, 6×6×6 k-mesh): 29 s on 4 vCPUs (AMD EPYC).", "r²SCAN single point (16 atoms, 700 k-points): 31 s on 16 vCPUs (AMD EPYC).", "Together these used 14 vCPU-minutes."]}}